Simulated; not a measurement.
{"formula": "RbIn2AcBr6", "space_group": "R3", "property": "orbital make-up of the electronic states", "method": {"name": "r²SCAN+rVV10, with Löwdin's projections of the states", "program": "our DFT code", "known_error": "In our tests on 61 crystals, our DFT code and VASP agreed within 0.05 eV on a centre and 1 point on a share nine times in ten, but another choice of orbitals often changes a share by 10 to 60% of itself, and typically moves a centre by 0.1 eV, or by 0.3 for an early metal's d and 0.7 for a metal's p."}, "notes": ["Our DFT code projects the states on free atoms' orbitals, made orthogonal by Löwdin's method, and our own script averages over energy, so counts and shares are approximate.", "A shell's centre is the mean energy of the middle 80% of its filled states, over all its element's atoms, and its marks are the means around their 10% and 90% points. Its count includes its share of the bonds, so a formally empty shell has one too.", "Energies are from the valence-band top, and states are counted down to −12 eV, or −17 for Rb 4p, In 5s, In 5p, Ac 6d and Br 4p. A shell may have gaps between its marks, so its centre is a mean and needn't be a level. Weight in a distant band can pull a mark far out, and the centre too.", "The shares of the highest filled and the lowest empty state are means over any states that are degenerate with them. Those within 0.3 eV can differ, since a flatter band nearby can outweigh that state.", "The rest of the states lies in shells that aren't named, such as most elements' outer s, or in no orbital, as between the atoms. Most metals' empty p shells aren't projected on, so their neighbours' counts and shares take in part of that weight.", "The d shell of Ac is wide enough to take in part of the neighbours' states, so its weight in the filled states can be too high.", "The f shell of Ac is empty in the free atom, so its count is mixed in from other states, and its weight in the filled states depends much on the projection.", "These states are calculated without spin–orbit coupling, which would split Br 4p, In 5p and Rb 4p.", "The remaining notes are on the crystal's structure and ground state.", "The gap of a halide in r²SCAN+rVV10 is typically 25 to 35% too narrow, by our tests."], "caution": "The crystal's structure or ground state is in some doubt; see the notes after the results.", "structure": {"cell": {"a": 8.52, "c": 18.429}, "sites": [["Rb", "3a", 0, 0, 0], ["In", "3a", 0, 0, 0.2426], ["In", "3a", 0, 0, 0.762], ["Ac", "3a", 0, 0, 0.5309], ["Br", "9b", 0.0481, 0.3143, 0.13], ["Br", "9b", 0.08, 0.6842, 0.3103]], "relaxed_in": "r²SCAN+rVV10", "starting_structure": "a calculated one from the Alexandria database"}, "values": {"filled_shells": {"Rb 4p": {"electrons_per_atom": 6.0, "centre_eV": -10.09, "lower_mark_eV": -10.1, "upper_mark_eV": -10.1}, "In 5s": {"electrons_per_atom": 1.9, "centre_eV": -2.15, "lower_mark_eV": -4.3, "upper_mark_eV": -0.1}, "In 5p": {"electrons_per_atom": 0.8, "centre_eV": null, "lower_mark_eV": null, "upper_mark_eV": -1.1}, "Ac 6d": {"electrons_per_atom": 1.6, "centre_eV": null, "lower_mark_eV": null, "upper_mark_eV": -1.6}, "Ac 5f": {"electrons_per_atom": 0.4, "centre_eV": -2.06, "lower_mark_eV": -3.6, "upper_mark_eV": -0.9}, "Br 4p": {"electrons_per_atom": 5.4, "centre_eV": -2.13, "lower_mark_eV": -3.3, "upper_mark_eV": -1.2}}, "shares_within_0.3_eV_of_the_valence_band_top_percent": {"In 5s": 47, "Br 4p": 44, "In 5p": 4, "Ac 6d": 2, "Ac 5f": 1, "the rest": 1}, "shares_within_0.3_eV_of_the_conduction_band_bottom_percent": {"In 5p": 63, "Ac 6d": 13, "Br 4p": 6, "Ac 5f": 2, "In 5s": 1, "the rest": 16}, "shares_of_the_highest_filled_state_percent": {"In 5s": 47, "Br 4p": 42, "In 5p": 6, "Ac 6d": 3, "Ac 5f": 1, "the rest": 1}, "shares_of_the_lowest_empty_state_percent": {"In 5p": 65, "Ac 6d": 9, "Br 4p": 5, "Ac 5f": 2, "the rest": 19}}, "ground_state": {"method": "r²SCAN+rVV10", "program": "our DFT code", "energy_above_hull_meV_per_atom": 102, "magnetic_order": "none"}, "notes_on_the_results": {"notes": ["Part of In 5p lies far down, among the s bands, which pull its lower mark down to −14.5 eV, and can pull its centre too, which comes out at −4.00 eV, so neither is given as a value.", "Part of Ac 6d lies far down, among the s bands, which pull its lower mark down to −14.3 eV, and can pull its centre too, which comes out at −4.29 eV, so neither is given as a value.", "The highest energy at which Rb 4p holds most of the states is −10.05 eV, and the next band begins 5.55 eV above that.", "The remaining notes are on the crystal's structure and ground state.", "The crystal's relaxation moved far from the starting structure."]}, "run_times": {"this_property": ["Our DFT code, r²SCAN+rVV10 single point with density of states (10 atoms, 4×4×4 k-mesh, 8×8×8 k-mesh for the density of states): 53 s on 16 vCPUs (Intel Xeon)."]}}